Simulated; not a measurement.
{"series": "Ta adatoms at steps of Ti", "what_changes": "the step", "about": "These values are gathered from the members' own records, and the series may have further members that aren't given here. A pair of members is compared in the methods that have both. The methods disagree on it if two put it in opposite orders, each by more than any stated margin, and it's otherwise too close to tell if one is within that margin. Signs are counted likewise. A percentage is null where the mean size is within the margin. Agreement between methods doesn't show that they're right.", "quantities": [{"quantity": "energy at the step's foot, from the terrace, in eV", "methods_and_checks": ["Plane-wave PAW in the DFT code. Sites and paths were searched on a learned potential that was corrected to each member's first method, and were converged in every semilocal one, while any hybrid's values are single points. The steps lie only four to six rows apart, and wider terraces weren't tried. That, the slab's thinness and its k-mesh can each move a small value by a large part of itself. It is negative where the step's foot binds the adatom more strongly than the terrace does. It wasn't checked against measurements."], "members": [{"member": "a B step (with a triangular microfacet) of Ti(0001)", "note": "Its own record lists a doubt, and the adatom is only metastable on the surface.", "PBEsol": -1.407, "RPBE": -1.219}, {"member": "an A step (with a square microfacet) of Ti(0001)", "note": "Its own record lists a doubt, and the adatom is only metastable on the surface.", "PBEsol": -1.0, "RPBE": -0.951}], "agreement": {"margin": 0.02, "RPBE against PBEsol": {"on_each_member's_sign": {"agree": 2, "disagree": 0}, "on_each_pair's_order": {"agree": 1, "disagree": 0}, "mean_difference": 0.118, "mean_absolute_difference_as_percent_of_the_mean_size": 9.8, "mean_absolute_difference_in_changes_between_members_as_percent_of_their_mean_size": 34.2}}}, {"quantity": "adsorption energy at the step's foot, in eV", "methods_and_checks": ["Plane-wave PAW in the DFT code. Sites and paths were searched on a learned potential that was corrected to each member's first method, and were converged in every semilocal one, while any hybrid's values are single points. The steps lie only four to six rows apart, and wider terraces weren't tried. That, the slab's thinness and its k-mesh can each move a small value by a large part of itself. An adsorption energy is from the clean slab and the free atom, and is negative where the atom binds. Against 26 measured adsorption energies of metal atoms, nearly all on metals, r²SCAN+rVV10's median error is 26% (0.53 eV; always guessing the measured median gives 15%), and it binds too strongly in 21. That misses our mark of 10%."], "members": [{"member": "a B step (with a triangular microfacet) of Ti(0001)", "note": "Its own record lists a doubt, and the adatom is only metastable on the surface.", "PBEsol": -8.163, "r²SCAN+rVV10": -7.227, "RPBE": -6.654}, {"member": "an A step (with a square microfacet) of Ti(0001)", "note": "Its own record lists a doubt, and the adatom is only metastable on the surface.", "PBEsol": -7.743, "r²SCAN+rVV10": -6.956, "RPBE": -6.361}], "agreement": {"margin": 0.02, "all methods": {"on_each_member's_sign": {"agree": 2, "disagree": 0}, "on_each_pair's_order": {"agree": 1, "disagree": 0}}, "r²SCAN+rVV10 against PBEsol": {"on_each_member's_sign": {"agree": 2, "disagree": 0}, "on_each_pair's_order": {"agree": 1, "disagree": 0}, "mean_difference": 0.861, "mean_absolute_difference_as_percent_of_the_mean_size": 10.8, "mean_absolute_difference_in_changes_between_members_as_percent_of_their_mean_size": 35.5}, "RPBE against PBEsol": {"on_each_member's_sign": {"agree": 2, "disagree": 0}, "on_each_pair's_order": {"agree": 1, "disagree": 0}, "mean_difference": 1.45, "mean_absolute_difference_as_percent_of_the_mean_size": 18.2, "mean_absolute_difference_in_changes_between_members_as_percent_of_their_mean_size": 30.2}}}]}